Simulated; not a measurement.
{"formula": "Ti2MoZn", "space_group": "P4/mmm", "property": "plasma frequency and Fermi velocity", "method": {"name": "r²SCAN", "program": "The DFT code and BoltzTraP2 26.3.1", "known_error": "In our tests on 28 metals, its plasma frequencies missed the measured ones by 13% in the median and were mostly too high, most of all in the magnets Fe and FeSn, at 1.7 and 2.6 times the measured."}, "notes": ["BoltzTraP2 interpolated the bands from 720 irreducible k-points. The sums over the Fermi surface are at 300 K, without spin–orbit coupling. The plasma frequency is Drude's, unscreened. All electrons are taken to have one mean free path λ, which isn't calculated. Correlations that make electrons heavier are left out."], "structure": {"cell": {"a": 3.219, "c": 6.046}, "sites": [["Ti", "2g", 0, 0, 0.238], ["Mo", "1c", 0.5, 0.5, 0], ["Zn", "1d", 0.5, 0.5, 0.5]], "relaxed_in": "r²SCAN", "starting_structure": "a calculated one from the Open Quantum Materials Database"}, "values": {"plasma_frequency_eV": 4.5, "rms_fermi_velocity_1e5_m_per_s": 3.59, "resistivity_times_mean_free_path_1e-16_ohm_m2": 9.36, "lowest_plasma_frequency_eV": 3.89, "highest_plasma_frequency_eV": 4.77, "resistivity_times_mean_free_path_along_best_axis_1e-16_ohm_m2": 8.39, "resistivity_times_mean_free_path_along_worst_axis_1e-16_ohm_m2": 12.2}, "ground_state": {"method": "r²SCAN", "program": "dft", "energy_above_hull_meV_per_atom": 0, "magnetic_order": "none"}, "notes_on_the_results": {"notes": ["The plasma frequency is 4.77 eV in the ab plane and 3.89 along c, with a root mean square of 4.50. On their own k-mesh, these sums have 0.94 states per eV and atom at the Fermi level.", "The resistivity times λ is 8.39 × 10⁻¹⁶ Ω m² in the ab plane and 12.2 along c, with a harmonic mean of 9.36."]}, "run_times": {"this_property": ["r²SCAN single point with band energies, 5 runs (4 atoms, 720 k-points): from 9 s (bands at 126 k-points) to 15 s (bands at 320 k-points) on 4 vCPUs (AMD EPYC), summing to 63 s.", "BoltzTraP2, band interpolation and Boltzmann transport, 3 runs (4 atoms): from 5 s (5 bands, 126 irreducible k-points) to 7 s (5 bands, 720 irreducible k-points) on 4 vCPUs (Intel Xeon), summing to 17 s.", "Together these used 5.3 vCPU-minutes."]}}